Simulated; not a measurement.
{"property": "hyperfine couplings of a paramagnetic defect, as ESR and ENDOR would see them", "host": "hexagonal La₂O₃", "formula": "La2O3", "defect": "N on a site of O next to an interstitial H", "symbol": "N_O–H_i", "charge": -1, "spin_S": "1/2", "lies_on": "site 1 of O's 2 kinds (6 La at a mean 2.73 Å in the crystal)", "method": "Every coupling is calculated by DFT, and not measured, in the plane-wave PAW program VASP 6.6.1 (a patched build), with the tensors as in Szász, Hornos, Marsman and Gali (Phys. Rev. B 88, 075202). Each is under its method's name: the screened hybrid HSE06; DD-PBE0, an unscreened hybrid with a share of 1/ε∞ = 0.225 of exact exchange (with ε∞ from r²SCAN in our DFT code); the meta-GGA r²SCAN; or the GGA PBEsol. With less exact exchange a trapped carrier tends to spread further. The cell has 120 sites, on r²SCAN's lattice from our DFT code, with the Γ point alone, a cutoff of 400 eV and the PAW files H, La_GW, N and O. The starting structure and the spin came from an earlier search over sites, shapes and spins, in r²SCAN and HSE06 in our DFT code. HSE06 relaxed it at that spin, aiming at forces under 0.05 eV/Å. Each method was then made self-consistent at that one structure and spin, from HSE06's orbitals. The contact term includes VASP's perturbative term for the core's polarisation at N and O, which VASP finds with a GGA's potential in every method. It leaves out the frozen core's polarisation at La. No quadrupole coupling is given for La, as the field gradient there depends too much on the PAW file or on spin–orbit coupling. The calculation is scalar-relativistic, with no spin–orbit coupling, and so has no g shift and no orbital term. It has no vibrations either. Nuclear spins, moments and abundances are from EasySpin's table, after Stone (IAEA INDC(NDS)-0658 and 0650).", "lab_check": "Couplings of a host's own d metal, or of a guest like it, with spin in its d shell are hardly checked, and may be as poor as those of other transition metals. For transition-metal guests' own nuclei, the method missed its check against 28 measured couplings: HSE06's median error in a coupling's size was 39%, with 8 within 30%. DD-PBE0's was 39%, r²SCAN's 51% and PBEsol's 48%. Even the 16 d³ and d⁵ ions of V to Fe, which have little orbital moment, were all too small in size in HSE06, by 30 to 57%. The 5 d⁷ and d⁸ ions of Co, Ni and Cu, whose orbital term is left out, were all too large, by 15 to 216%. For nuclei other than transition-metal guests' own, the method passed its check against 73 measured couplings of 45 centres: HSE06's median error in a coupling's size was 7%, with 65 within 30%. DD-PBE0's was 7%, r²SCAN's 10% and PBEsol's 19%. HSE06's median error in 16 measured quadrupole couplings' sizes was 8%, and 58 of 71 centres had the point group of their source's model. Signs weren't checked, and many of the measured values were read from abstracts or from others' tables. Another 8 measured centres have no finished calculation.", "known_error": "In tests in HSE06 on a few centres, the largest coupling of the atom with the most spin changed by up to 7% in a cell twice as large (5 centres, in SiC, AlN, Si₃N₄ and HfO₂), by up to 3% with a higher cutoff and finer grids (9 centres), and by under 1% when relaxed further (10). In the first two of those tests, weaker couplings changed by up to 11% and 6%. All of those were at the Γ point. For five more centres in smaller cells of InGaZnO₄, In₂O₃ and ZnO, three of them at a mean-value point, the higher cutoff and finer grids changed none by over 4%. In narrower gaps the spin reaches further, and the errors are larger: for Se⁺ in Si, in PBEsol, 512 sites on a mesh changed the nearest Si's coupling by about 20%, and a weaker one by over a factor of two. Each PAW file was tested on a few small radicals or free ions, against all-electron X2C in PySCF in the same functional, with the coupling's operator by our own code. Each isotope below has VASP's error in a for the worst test with s-like spin, and for the worst with pure p or d spin, whose a comes from polarisation alone, where there was such a test. Those errors are percentages of the all-electron HSE06 value, and a positive one lies on the side away from zero. With p or d spin, much of r²SCAN's and PBEsol's difference from HSE06 in a is this error in the core's treatment, so b and the atoms' spins compare the functionals more fairly. The field gradients weren't tested in that way. Quadrupole couplings of B, Zn, Ga, Ge and In may be somewhat off. Searching 61 defects again, with three times the random moves, found a lower state at 7 of their 183 stable charges (4%).", "definitions": "Couplings are for H = S·A·I, with the state's whole spin S, and include the sign of the isotope's magnetic moment. The isotropic part a is the contact term. The axial part b is half of the dipolar principal value of largest size, so an axial tensor has a + 2b along its axis and a − b across it. At g = 2, 28.0 MHz splits a line by 1 mT. Vzz is the electric field gradient's principal value of largest size, and η is |Vxx − Vyy|/|Vzz|. In the methods other than HSE06, b and Vzz are from the principal values whose axes lie nearest to HSE06's. An atom's spin is the net spin, in electrons, of all the space that is nearer to it than to any other atom, so a vacancy's is shared among its neighbours. The parts by angular momentum are those within its PAW sphere, which misses much of a diffuse orbital and can take in some of a neighbour's. Places are in Å from the defect's middle. They and the axes are in the Cartesian frame of the primitive cell below. A small v is a vacancy.", "notes": ["In the search this charge was never the lowest, at any Fermi level in the gap, so it would be seen only out of equilibrium, as after light or irradiation.", "Spin lies in the d shell of La. Except in high-spin d⁵ and octahedral d³, the missing orbital term can change its couplings by up to a factor of three, or even their sign.", "A list of an atom's neighbours stops at twelve, so more can lie within its range of lengths."], "structure_in_HSE06": {"in_words": "One N lies on a 6-fold site of O, with 1 H at 1.05 Å, 6 La at 2.67 to 2.83 Å and 5 O at 3.11 to 3.25 Å. One H lies between the sites, with 1 N at 1.05 Å, 3 La at 2.38 Å and 3 O at 2.64 Å. Those two atoms are 1.05 Å apart.", "atoms_as_element_x_y_z_spin": ["N 0.00 0.00 0.52 0.05", "H 0.00 0.00 -0.52 0.19", "La 1.99 1.15 -1.12 0.06", "La -1.99 1.15 -1.12 0.06", "La 0.00 -2.30 -1.12 0.06", "O -2.04 -1.18 -1.71 0.05", "O 2.04 -1.18 -1.71 0.05", "O 0.00 2.36 -1.71 0.05", "La 1.96 -1.13 1.96 0.01", "La -1.96 -1.13 1.96 0.01", "La 0.00 2.27 1.96 0.01", "O 1.98 1.15 2.63 0.00", "O -1.98 1.15 2.63 0.00", "O 0.00 -2.29 2.64 0.00"]}, "spin_on_all_atoms_by_element": {"HSE06": {"H": 0.19, "La": 0.41, "N": 0.05, "O": 0.35}, "DD-PBE0": {"H": 0.19, "La": 0.41, "N": 0.05, "O": 0.35}, "r²SCAN": {"H": 0.18, "La": 0.44, "N": 0.05, "O": 0.34}, "PBEsol": {"H": 0.16, "La": 0.47, "N": 0.05, "O": 0.33}}, "isotopes": {"¹H": {"I": "1/2", "γ/2π_MHz/T": 42.577, "natural_abundance_percent": 99.9885, "tests_on_radicals": {"with s-like spin": {"all_electron_a_in_HSE06_MHz": 1440, "VASP's_error_percent": {"HSE06": 0, "r²SCAN": 1, "PBEsol": 0}}}}, "¹⁴N": {"I": "1", "γ/2π_MHz/T": 3.078, "Q_barn": 0.02044, "natural_abundance_percent": 99.632, "tests_on_radicals": {"with s-like spin": {"all_electron_a_in_HSE06_MHz": 127, "VASP's_error_percent": {"HSE06": 2, "r²SCAN": 13, "PBEsol": 5}}, "with pure p spin": {"all_electron_a_in_HSE06_MHz": 26.2, "VASP's_error_percent": {"HSE06": 6, "r²SCAN": 67, "PBEsol": 22}}, "VASP's_error_in_b_in_HSE06_percent": 3}}, "¹³⁹La": {"I": "7/2", "γ/2π_MHz/T": 6.061, "Q_barn": 0.2, "natural_abundance_percent": 99.91, "tests_on_radicals": {"with pure d spin": "none", "with s-like spin": {"all_electron_a_in_HSE06_MHz": 2920, "VASP's_error_percent": {"HSE06": -8, "r²SCAN": -11, "PBEsol": -17}}, "VASP's_error_in_b_in_HSE06_percent": -2}}, "¹⁷O": {"I": "5/2", "γ/2π_MHz/T": -5.774, "Q_barn": -0.0256, "natural_abundance_percent": 0.038, "tests_on_radicals": {"with s-like spin": {"all_electron_a_in_HSE06_MHz": -275, "VASP's_error_percent": {"HSE06": 3, "r²SCAN": 15, "PBEsol": 6}}, "with pure p spin": {"all_electron_a_in_HSE06_MHz": -58.8, "VASP's_error_percent": {"HSE06": 5, "r²SCAN": 69, "PBEsol": 19}}, "VASP's_error_in_b_in_HSE06_percent": 2}}}, "about_the_shells": "No symmetry was imposed on the runs. The approximate point group has those of the crystal's operations that keep the nearby atoms within 0.07 Å (0.2 Å in a flexible network, if its bonds match), and the main spins and their couplings within 15%, in HSE06 or on a mesh if one was run. Spins and tensors are averaged over it, since the supercell and its k-point often have less symmetry than the defect. Where they split like nuclei by more than that, the group found is too low. A shell is the nuclei of one element that lie about as far from the defect's middle and whose principal values match within about 5% of the largest, by symmetry or by chance. Its values are their mean, and its place, neighbours and axis are those of one of them. Only the defect's own atoms, those with the most spin and the most strongly coupled are given, and none that lies nearly as close to the defect's image in the next cell. The values are for one frozen structure, whose spin can be gathered on fewer atoms than ESR finds. A real centre that hops or tunnels between like distortions shows their average, and one on another of the host's sites may differ.", "approximate_point_group": "C3v", "shells": [{"nucleus": "¹H", "count": 1, "role": "the defect's own and the one with the most spin in HSE06", "place_Å": "0.00 0.00 -0.52", "neighbours": "1 N at 1.05 Å and 3 La at 2.38 Å", "spin_on_each_atom": {"HSE06": 0.189, "DD-PBE0": 0.188, "r²SCAN": 0.176, "PBEsol": 0.159}, "spin_in_its_sphere_in_HSE06": {"s": 0.001, "p": 0.006}, "isotropic_a_MHz": {"HSE06": 0.01, "DD-PBE0": 0.68, "r²SCAN": 5.37, "PBEsol": 8.69}, "axial_b_MHz": {"HSE06": 10.2, "DD-PBE0": 10.2, "r²SCAN": 10.1, "PBEsol": 8.11}, "principal_values_in_HSE06_MHz": [20.4, -10.2, -10.2], "axis_of_b_in_HSE06": "0.00 0.00 1.00"}, {"nucleus": "¹⁴N", "count": 1, "role": "the defect's own", "place_Å": "0.00 0.00 0.52", "from_the_nearest_atom_with_the_most_spin_Å": 1.05, "neighbours": "1 H at 1.05 Å and 6 La at 2.67 to 2.83 Å", "spin_on_each_atom": {"HSE06": 0.05, "DD-PBE0": 0.051, "r²SCAN": 0.052, "PBEsol": 0.048}, "spin_in_its_sphere_in_HSE06": {"s": 0.001, "p": 0.018}, "isotropic_a_MHz": {"HSE06": 2.67, "DD-PBE0": 2.63, "r²SCAN": 4.03, "PBEsol": 2.82}, "core's_part_of_a_in_HSE06_MHz": -1.47, "axial_b_MHz": {"HSE06": 1.92, "DD-PBE0": 1.93, "r²SCAN": 1.86, "PBEsol": 1.56}, "principal_values_in_HSE06_MHz": [6.5, 0.75, 0.75], "axis_of_b_in_HSE06": "0.00 0.00 1.00", "quadrupole_coupling_eQVzz/h_MHz": {"HSE06": 2.89, "DD-PBE0": 2.89, "r²SCAN": 3.01, "PBEsol": 2.69}, "η_in_HSE06": 0.0}, {"nucleus": "¹³⁹La", "count": 3, "place_Å": "1.99 1.15 -1.12", "from_the_nearest_atom_with_the_most_spin_Å": 2.38, "neighbours": "6 O at 2.36 to 2.78 Å, 1 H at 2.38 Å and 1 N at 2.83 Å", "spin_on_each_atom": {"HSE06": 0.061, "DD-PBE0": 0.061, "r²SCAN": 0.063, "PBEsol": 0.061}, "spin_in_its_sphere_in_HSE06": {"p": 0.003, "d": 0.035, "f": 0.011}, "isotropic_a_MHz": {"HSE06": -17.4, "DD-PBE0": -17.6, "r²SCAN": -10.1, "PBEsol": -6.63}, "axial_b_MHz": {"HSE06": 4.94, "DD-PBE0": 5.13, "r²SCAN": 4.9, "PBEsol": 5.13}, "principal_values_in_HSE06_MHz": [-23.2, -21.4, -7.5], "axis_of_b_in_HSE06": "0.74 0.43 0.51"}, {"nucleus": "¹³⁹La", "count": 3, "place_Å": "-3.96 -2.28 -1.08", "from_the_nearest_atom_with_the_most_spin_Å": 4.6, "neighbours": "7 O at 2.30 to 2.78 Å", "spin_on_each_atom": {"HSE06": 0.005, "DD-PBE0": 0.005, "r²SCAN": 0.007, "PBEsol": 0.008}, "spin_in_its_sphere_in_HSE06": {"d": 0.003, "f": 0.002}, "isotropic_a_MHz": {"HSE06": 16.6, "DD-PBE0": 16.8, "r²SCAN": 16.2, "PBEsol": 17.6}, "axial_b_MHz": {"HSE06": -0.3, "DD-PBE0": -0.3, "r²SCAN": -0.34, "PBEsol": -0.36}, "principal_values_in_HSE06_MHz": [17.0, 16.7, 16.0], "axis_of_b_in_HSE06": "0.18 0.10 0.98"}, {"nucleus": "¹³⁹La", "count": 3, "place_Å": "0.00 -4.59 -4.19", "from_the_nearest_atom_with_the_most_spin_Å": 5.87, "neighbours": "7 O at 2.33 to 2.75 Å", "spin_on_each_atom": {"HSE06": 0.004, "DD-PBE0": 0.004, "r²SCAN": 0.005, "PBEsol": 0.005}, "spin_in_its_sphere_in_HSE06": {"d": 0.002, "f": 0.001}, "isotropic_a_MHz": {"HSE06": 12.3, "DD-PBE0": 12.4, "r²SCAN": 11.0, "PBEsol": 12.1}, "axial_b_MHz": {"HSE06": -0.25, "DD-PBE0": -0.25, "r²SCAN": -0.27, "PBEsol": -0.24}, "principal_values_in_HSE06_MHz": [12.7, 12.3, 11.8]}, {"nucleus": "¹³⁹La", "count": 3, "place_Å": "1.93 -1.11 -4.12", "from_the_nearest_atom_with_the_most_spin_Å": 4.23, "neighbours": "7 O at 2.36 to 2.82 Å", "spin_on_each_atom": {"HSE06": 0.044, "DD-PBE0": 0.044, "r²SCAN": 0.043, "PBEsol": 0.044}, "spin_in_its_sphere_in_HSE06": {"p": 0.001, "d": 0.018, "f": 0.006}, "isotropic_a_MHz": {"HSE06": -9.68, "DD-PBE0": -9.63, "r²SCAN": -9.11, "PBEsol": -2.33}, "axial_b_MHz": {"HSE06": 2.13, "DD-PBE0": 2.26, "r²SCAN": 2.11, "PBEsol": 2.46}, "principal_values_in_HSE06_MHz": [-12.4, -11.2, -5.43], "axis_of_b_in_HSE06": "0.79 -0.46 -0.41"}, {"nucleus": "¹⁷O", "count": 3, "place_Å": "2.04 -1.18 -1.71", "from_the_nearest_atom_with_the_most_spin_Å": 2.64, "neighbours": "4 La at 2.30 to 2.42 Å and 1 H at 2.64 Å", "spin_on_each_atom": {"HSE06": 0.047, "DD-PBE0": 0.047, "r²SCAN": 0.043, "PBEsol": 0.039}, "spin_in_its_sphere_in_HSE06": {"p": 0.016}, "isotropic_a_MHz": {"HSE06": -2.96, "DD-PBE0": -2.81, "r²SCAN": -4.93, "PBEsol": -0.57}, "core's_part_of_a_in_HSE06_MHz": 2.82, "axial_b_MHz": {"HSE06": -3.93, "DD-PBE0": -3.94, "r²SCAN": -3.91, "PBEsol": -3.01}, "principal_values_in_HSE06_MHz": [-10.8, 1.01, 0.92], "axis_of_b_in_HSE06": "0.83 -0.48 0.27", "quadrupole_coupling_eQVzz/h_MHz": {"HSE06": 1.04, "DD-PBE0": 1.04, "r²SCAN": 0.95, "PBEsol": 0.85}, "η_in_HSE06": 0.28}, {"nucleus": "¹⁷O", "count": 3, "place_Å": "2.04 1.17 -3.54", "from_the_nearest_atom_with_the_most_spin_Å": 3.82, "neighbours": "4 La at 2.33 to 2.42 Å", "spin_on_each_atom": {"HSE06": 0.044, "DD-PBE0": 0.044, "r²SCAN": 0.04, "PBEsol": 0.036}, "spin_in_its_sphere_in_HSE06": {"p": 0.009}, "isotropic_a_MHz": {"HSE06": -0.84, "DD-PBE0": -0.8, "r²SCAN": -2.03, "PBEsol": 0.24}, "core's_part_of_a_in_HSE06_MHz": 1.58, "axial_b_MHz": {"HSE06": -2.45, "DD-PBE0": -2.46, "r²SCAN": -2.43, "PBEsol": -1.75}, "principal_values_in_HSE06_MHz": [-5.74, 1.63, 1.58], "axis_of_b_in_HSE06": "0.85 0.49 -0.17", "quadrupole_coupling_eQVzz/h_MHz": {"HSE06": 0.79, "DD-PBE0": 0.79, "r²SCAN": 0.72, "PBEsol": 0.67}, "η_in_HSE06": 0.7}], "agreement_between_methods": {"about": "Each is against HSE06. The overlap is 1 − Σ|s − s′|/Σ(|s| + |s′|) over all atoms, and is 1 where their spins are the same. The counts and the mean are over the shells above that have a principal value of 5 MHz or more in HSE06, and the mean is of the changes' sizes, in the principal value whose axis lies nearest to that of HSE06's largest. DD-PBE0 has nearly HSE06's share of exact exchange in this host, so their agreement is little test.", "DD-PBE0": {"overlap_of_the_atoms'_spins": 1.0, "shells_with_the_same_sign_of_a": "8 of 8", "same_strongest_shell": true, "mean_change_in_the_largest_principal_value_percent": 1}, "r²SCAN": {"overlap_of_the_atoms'_spins": 0.96, "shells_with_the_same_sign_of_a": "8 of 8", "same_strongest_shell": false, "mean_change_in_the_largest_principal_value_percent": 16}, "PBEsol": {"overlap_of_the_atoms'_spins": 0.92, "shells_with_the_same_sign_of_a": "7 of 8", "same_strongest_shell": false, "mean_change_in_the_largest_principal_value_percent": 28}}, "host_crystal": {"space_group": "P-3m1", "primitive_cell_Å": ["3.9352 0.0000 0.0000", "-1.9676 3.4080 0.0000", "0.0000 0.0000 6.1270"], "supercell_matrix": [[2, 4, 0], [2, -2, 0], [-1, -2, -2]], "nearest_image_Å": 13.6}, "run_times": ["a rough start in PBEsol or PBEsol+U, an HSE06 relaxation, and the couplings in HSE06 and then in the three other methods, in VASP (121 atoms): 7,878 s on 16 vCPUs (AMD EPYC)."]}